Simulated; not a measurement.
{"formula": "SrTi4(AsO4)6", "space_group": "R-3", "property": "electric field gradients and quadrupole couplings", "method": {"name": "r²SCAN", "program": "dft", "known_error": "In our tests on 74 crystals, 83 quadrupole couplings of various elements lay typically 10% from the measured ones, and within 25% four times in five, though small ones can be far off."}, "notes": ["The gradients are for atoms at rest. Vzz is the tensor's principal value of largest size. A coupling is the size of eQVzz/h, for the isotope's tabulated quadrupole moment Q (Stone, IAEA, INDC(NDS)-0833, 2021). A site's number counts its element's sites in the structure's order.", "The remaining notes are on the crystal's structure and ground state.", "In a wide-gap oxide of Ti, V, Nb, Ta, Mo or W, the gap in r²SCAN is typically 0 to 15% below the measured edge of absorption, by our tests."], "structure": {"cell": {"a": 8.558, "c": 23.295}, "sites": [["Sr", "3a", 0, 0, 0], ["Ti", "6c", 0, 0, 0.1465], ["Ti", "6c", 0, 0, 0.3551], ["As", "18f", 0.002, 0.2814, 0.748], ["O", "18f", 0.0138, 0.821, 0.1889], ["O", "18f", 0.0237, 0.1866, 0.0883], ["O", "18f", 0.087, 0.2161, 0.399], ["O", "18f", 0.0934, 0.2154, 0.6962]], "relaxed_in": "r²SCAN", "starting_structure": "a guess, made by putting other elements into another crystal's structure, and relaxing or resizing it with learned potentials"}, "values": {"sites": {"Sr": {"Vzz_1e21_V_per_m2": -14.1, "asymmetry": 0.0, "isotope": "87Sr", "quadrupole_coupling_size_MHz": 104, "highest_NQR_line_MHz": 17.3}, "Ti1": {"Vzz_1e21_V_per_m2": -0.82, "asymmetry": 0.0, "isotope": "49Ti", "quadrupole_coupling_size_MHz": 4.92, "highest_NQR_line_MHz": 1.05}, "Ti2": {"Vzz_1e21_V_per_m2": 0.78, "asymmetry": 0.0, "isotope": "49Ti", "quadrupole_coupling_size_MHz": 4.65, "highest_NQR_line_MHz": 0.996}, "As": {"Vzz_1e21_V_per_m2": 1.92, "asymmetry": 0.68, "Vzz_axis": "at 57° to its shortest bond (to O)", "isotope": "75As", "quadrupole_coupling_size_MHz": 14.4, "highest_NQR_line_MHz": 7.74}, "O1": {"Vzz_1e21_V_per_m2": 12.7, "asymmetry": 0.13, "isotope": "17O", "quadrupole_coupling_size_MHz": 7.88, "highest_NQR_line_MHz": 2.36}, "O2": {"Vzz_1e21_V_per_m2": 12.9, "asymmetry": 0.29, "isotope": "17O", "quadrupole_coupling_size_MHz": 8.01, "highest_NQR_line_MHz": 2.37}, "O3": {"Vzz_1e21_V_per_m2": 13.2, "asymmetry": 0.09, "isotope": "17O", "quadrupole_coupling_size_MHz": 8.15, "highest_NQR_line_MHz": 2.44}, "O4": {"Vzz_1e21_V_per_m2": 13.2, "asymmetry": 0.15, "isotope": "17O", "quadrupole_coupling_size_MHz": 8.14, "highest_NQR_line_MHz": 2.43}}}, "ground_state": {"method": "r²SCAN", "program": "dft", "energy_above_hull_meV_per_atom": 0, "magnetic_order": "none"}, "notes_on_the_results": {"notes": ["By Löwdin's projections, As's p orbital along the axis of Vzz holds 0.64 electrons, and the two across it 0.65 each on average. These counts move charge from anions to cations, so they compare only between sites with like neighbours, and to about 0.03 electron. In our tests an imbalance of under 0.2 electron followed the gradient poorly."]}, "run_times": {"this_property": ["r²SCAN single point with electric field gradients (35 atoms, 98 k-points): 14 s on 16 vCPUs (AMD EPYC).", "r²SCAN single point (35 atoms, 98 k-points): 19 s on 16 vCPUs (AMD EPYC).", "Together these used 8.8 vCPU-minutes."]}}